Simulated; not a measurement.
{"formula": "Ta5VSn2", "space_group": "P-4m2", "property": "magnetic ordering temperature, exchange couplings and magnons", "method": {"name": "r²SCAN linear response, with a classical Monte Carlo", "program": "The DFT code and UppASD 6.0.2"}, "notes": ["The spins are turned slightly, with all the electrons free to relax, and the energy is mapped on E = −Σ J e·e over pairs of unit vectors, so a positive J favours parallel spins.", "The model leaves out anisotropy, which can hold a collinear order against a small gain.", "The Curie–Weiss temperature is much rougher than an ordering temperature, and can have the wrong sign where couplings compete.", "A coupling's neighbours are the number of such pairs that an atom of its first site has, on average.", "An element's sites are numbered as they come in the structure.", "The values leave out spin–orbit coupling.", "The remaining notes are on the crystal's structure and ground state.", "r²SCAN puts grey tin, the reference for Sn, about 0.1 eV per atom too far below white tin, the metal (against the real difference in Mehl et al., arXiv:2010.07168). So a metal's formation energy can be about 0.1 eV too high for each Sn atom, as our fit to measured intermetallics also finds, with a wide scatter. That changes its energy above the hull only where elemental Sn is a competing phase.", "r²SCAN can give a metal moments that are too large, or that the real one lacks, and can choose the wrong order."], "caution": "Some of these results are doubtful; see the notes after them.", "values": {"neel_temperature_K": null, "mean_field_temperature_K": null, "curie_weiss_temperature_K": 184, "model_keeps_the_order": false, "magnon_bandwidth_meV": null, "mean_spins_with_what_they_induce_μB": {"V": 1.67}, "chief_couplings": [{"pair": "V–V", "distance_Å": 5.24, "neighbours": 2, "spins": "parallel", "J_meV": 26.8}, {"pair": "V–V", "distance_Å": 5.26, "neighbours": 4, "spins": "opposed", "J_meV": -9.5}, {"pair": "V–V", "distance_Å": 7.43, "neighbours": 8, "spins": "opposed", "J_meV": 3.3}, {"pair": "V–V", "distance_Å": 7.43, "neighbours": 4, "spins": "parallel", "J_meV": 0.5}, {"pair": "V–V", "distance_Å": 10.48, "neighbours": 2, "spins": "parallel", "J_meV": -4.9}, {"pair": "V–V", "distance_Å": 11.73, "neighbours": 8, "spins": "opposed", "J_meV": 0.7}, {"pair": "V–V", "distance_Å": 11.76, "neighbours": 8, "spins": "parallel", "J_meV": 0.3}, {"pair": "V–V", "distance_Å": 11.76, "neighbours": 8, "spins": "opposed", "J_meV": 0.2}]}, "structure": {"cell": {"a": 5.26, "c": 5.24}, "sites": [["Ta", "1a", 0, 0, 0], ["Ta", "4k", 0.2501, 0.5, 0.2414], ["V", "1d", 0, 0, 0.5], ["Sn", "2g", 0, 0.5, 0.7409]], "relaxed_in": "r²SCAN", "starting_structure": "a calculated one from the Open Quantum Materials Database"}, "ground_state": {"method": "r²SCAN", "program": "dft", "energy_above_hull_meV_per_atom": 28, "magnetic_order": "antiferromagnetic"}, "notes_on_the_results": {"notes": ["In this calculation it is a metal. The moment on Ta1 (0.11 μB) counts as induced, and not as a spin. Induced moments are by Hirshfeld's partitioning.", "All of one atom's couplings add up to: V +57.4 meV. In such a sum each counts as positive where it favours this order. The model fades them out between 12 and 24 Å, and each sum is of the faded ones, though the chief couplings are given whole. In the model, parallel spins lie 5.0 meV per spin above this order, with the structure held.", "Cooled in UppASD, the model ends in a spiral or canted state, 2.1 meV per spin below this order. That gain is 6.8% of the cooled state's energy. In that state the V–V pairs at 5.24 Å that are parallel in this order have a mean cosine of +0.57, and the V–V pairs at 10.48 Å that are parallel in this order have a mean cosine of −0.35.", "In a classical Monte Carlo (UppASD) the cooled state orders at 108 K, against 237 K in mean field. Since that state isn't the collinear order that was calculated, neither of its temperatures is given as a value. Couplings from small turns may not hold so far from the calculated order, so they suggest only that turning some spins would lower it.", "The response is on a k-mesh of 432 points, with a smearing of 0.1 eV.", "A metal's distant couplings converge slowly. In our test on 142 metals of up to 16 atoms, by the force theorem, a k-mesh 1.5 times as fine, with the couplings faded out by 36 Å, changed the mean-field temperature by a median 1%. It changed those stiffnesses and magnon speeds that we would give as values by a median 3%, and one in ten by over 14%, and it reversed the order's stability against small turns in 9 of the metals."]}, "run_times": {"this_property": ["r²SCAN single point (16 atoms, 48 k-points, spin-polarised, light settings): 20 s on 4 vCPUs (AMD EPYC).", "r²SCAN single point with exchange couplings (16 atoms, 432 k-points, spin-polarised): 3.8 min on 60 vCPUs (Intel Xeon).", "UppASD, classical Heisenberg Monte Carlo temperature scan with the model's ground state (2 spins and 388 couplings per cell, supercells of some thousands of spins): 4.7 min on 2 vCPUs (Intel Xeon).", "Together these used 4.0 vCPU-hours."]}}